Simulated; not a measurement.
{"layers_of": "(CH3)3CN", "formula": "C4H9N", "series": "Only the coverage changes.", "face": "W(110)", "about": "Part of a network of reactions for the thermal atomic layer deposition of W on itself. The slab was cut from the crystal at rev-vdW-DF2's lattice (a = 3.172 Å), and is 6.7 Å thick, with its lowest 50% of atoms held. In rev-vdW-DF2's tests of this slab with Cl, CO and an adatom, a finer k-mesh than the energies' moved an energy of adsorption by up to 0.04 eV (2.1%), a wider cell (where the site was the same) by 0.010 eV (0.5%), and more held layers by 0.02 eV (0.8%), where the percentages are of those energies' mean size.", "method": "Plane-wave PAW DFT in our DFT code. rev-vdW-DF2 made the structures and vibrations, from starts that learned potentials proposed, and r²SCAN+rVV10, optB88-vdW and RPBE are single points on those structures. optB88-vdW is close kin to rev-vdW-DF2, so their agreement shows little. RPBE has no dispersion, so it binds large fragments too weakly, to the slab and to each other. A star marks what is adsorbed. Energies are electronic, with no zero-point energy unless they say so. PET-MAD ran with D3 dispersion. The slab is W64, with its lowest 32 atoms held, in a cell of 1.14 nm² by 25 Å, with a dipole correction. Its k-mesh is 3×3 for structures and 3×3 for energies, which are extrapolated from a Gaussian smearing of 0.2 eV. Each energy had a search for lower electronic states. rev-vdW-DF2's also tested for a magnet, and the other methods have spin only where it found one. Each layer is the lowest that was found with every copy whole and touching the slab, and with no atom of the slab over about 1.8 Å from its site. It has to repeat with the cell, so an order that doesn't fit is missed. Copies may not come within bonding distance, of about 1.25 single bonds, except by metal, Si or B atoms, or as bare P. Nothing here tests a layer against breaking up, or against a compound of the film. The cell holds only a few copies, and some counts can't pack evenly in it. So where the binding jumps, and by how much, depends on the cell as well as on the ligand. ", "known_errors": ["Against 9 binding energies of H, O and small molecules on Ru, Rh and Ir, derived from measurements, the mean absolute error was 0.33 eV (29% of the mean size) in rev-vdW-DF2, 0.49 (43%) in r²SCAN+rVV10, 0.33 (29%) in optB88-vdW and 0.29 (25%) in RPBE. In rev-vdW-DF2, all of them were too strong. RPBE's error is mostly that of NH₃ and two alkanes, which it binds too weakly or not at all. In rev-vdW-DF2, 7 differences between them of over 0.2 eV (0.61 on average) were 25% off, and 100% had the right sign. So rev-vdW-DF2 missed our pass mark (0.2 eV and 25%, with differences under 50% off and 85% right in sign). Trends between faces are barely tested. No measured case had a halogen, a precursor or a large ligand, or was on Mo or a compound.", "Against the 7 densest layers seen in vacuum on Ru and Rh, the mean absolute error was 0.10 of a layer (17% of the mean size) in rev-vdW-DF2, 0.14 (23%) in r²SCAN+rVV10, 0.10 (17%) in optB88-vdW and 0.08 (14%) in RPBE. Ours end where one more molecule binds by under 30 kT, partly at assumed temperatures, and Cl's and Br's were 56% and 31% too dense in rev-vdW-DF2, though slow sticking may limit the measured ones. Against 2 measured falls of binding with coverage on Ru, the mean absolute error was 0.18 eV (41% of the mean size) in rev-vdW-DF2, 0.15 (34%) in r²SCAN+rVV10, 0.18 (40%) in optB88-vdW and 0.07 (16%) in RPBE. So rev-vdW-DF2 met our pass mark (20% in the layers, and 0.2 eV and 50% in the falls). No measured case was of a large ligand, or on Mo or a compound.", "For 42 random fragments and faces, a search twice as long from another seed differed by 0.010 eV a copy on average over 216 counts (4% of their mean change with coverage), and 0.24 at worst, where no atom of the slab had moved by over 0.8 Å. Where one had, it was 0.037 eV a copy on average over 69 counts (11% of their mean change with coverage), and 0.23 at worst.", "In 54 random cases with no spin in the narrower cells, VASP's r²SCAN+rVV10 gave the changes in a copy's mean energy with coverage within 0.011 eV of this program's on average (2.4% of their mean size), and 0.05 eV at worst."], "search": "At each count the learned potential PET-MAD began 48 to 96 relaxations, of ordered and random arrangements and of changes to the lowest. Another learned potential also ranked the lowest, with short anneals. DFT relaxed up to 4 of each count, and a lower one may exist.", "reaction": "4 CH4(g) + NH3(g) → (CH3)3CN* + 5 H2(g)", "how_to_read": "A further copy's energy is the mean for those added since the row before. Structures have z from the clean slab's highest atom, and leave out H. Distances between copies leave out H.", "clean_face_in_rev-vdW-DF2": {"sides_Å": [[10.99, 0.0], [-3.66, 10.36]], "repeats_of_its_smallest_cell": 16, "work_function_eV": 5.02, "highest_atoms_Å": "W 0.00 0.00 -2.17; W -0.92 2.59 -2.17; W -1.83 5.18 -2.17; W -2.75 7.77 -2.17; W 2.75 0.00 -2.17; W 1.83 2.59 -2.17; W 0.92 5.18 -2.17; W 0.00 7.77 -2.17; W 5.49 0.00 -2.17; W 4.58 2.59 -2.17; W 3.66 5.18 -2.17; W 2.75 7.77 -2.17; W 8.24 0.00 -2.17; W 7.32 2.59 -2.17; W 6.41 5.18 -2.17; W 5.49 7.77 -2.17; W 0.92 1.30 0.00; W 0.00 3.88 0.00; W -0.92 6.47 0.00; W -1.83 9.06 0.00; W 3.66 1.30 0.00; W 2.75 3.88 0.00; W 1.83 6.47 0.00; W 0.92 9.06 0.00; W 6.41 1.29 0.00; W 5.49 3.89 0.00; W 4.58 6.47 0.00; W 3.66 9.06 0.00; W 9.16 1.29 0.00; W 8.24 3.88 0.00; W 7.32 6.47 0.00; W 6.41 9.06 0.00"}, "layers": [{"copies": 1, "per_nm²": 0.9, "each_further_copy_eV": {"rev-vdW-DF2": 0.54, "r²SCAN+rVV10": 0.69, "optB88-vdW": 0.48, "RPBE": 2.4, "range": "1.92 eV, 187% of their mean size (0.21 eV without RPBE)", "signs": "agree"}, "in_rev-vdW-DF2": {"copies_by_their_bonds": {"N to 3 W": 1}, "bonds_to_the_slab_Å": {"N–W": "2.12 to 2.13"}, "mean_bader_charge_e": -0.96, "work_function_eV": 4.43, "largest_move_of_a_slab_atom_Å": 0.09, "structure_Å": "C 8.82 -1.70 3.40; C 8.66 -0.29 2.83; C 7.30 0.29 3.25; C 9.79 0.61 3.35; N 8.72 -0.35 1.33"}}, {"copies": 2, "per_nm²": 1.8, "each_further_copy_eV": {"rev-vdW-DF2": 0.55, "r²SCAN+rVV10": 0.73, "optB88-vdW": 0.46, "RPBE": 2.54, "range": "2.08 eV, 194% of their mean size (0.27 eV without RPBE)", "signs": "agree"}, "mean_of_all_copies_eV": {"rev-vdW-DF2": 0.55, "r²SCAN+rVV10": 0.71, "optB88-vdW": 0.47, "RPBE": 2.47}, "in_rev-vdW-DF2": {"copies_by_their_bonds": {"N to 3 W": 2}, "bonds_to_the_slab_Å": {"N–W": "2.12 to 2.13"}, "to_the_nearest_other_copy_Å": "4.36", "mean_bader_charge_e": -0.98, "work_function_eV": 4.05, "largest_move_of_a_slab_atom_Å": 0.07, "structure_Å": "C 7.20 4.31 3.37; C 6.89 2.90 2.84; C 8.00 1.94 3.28; C 5.54 2.42 3.39; N 6.83 2.94 1.33; C 4.52 7.95 3.39; C 3.17 7.46 2.84; C 2.06 8.42 3.27; C 2.88 6.05 3.37; N 3.24 7.42 1.33"}}, {"copies": 3, "per_nm²": 2.6, "each_further_copy_eV": {"rev-vdW-DF2": 0.75, "r²SCAN+rVV10": 0.97, "optB88-vdW": 0.62, "RPBE": 2.94, "range": "2.32 eV, 176% of their mean size (0.35 eV without RPBE)", "signs": "agree"}, "mean_of_all_copies_eV": {"rev-vdW-DF2": 0.61, "r²SCAN+rVV10": 0.8, "optB88-vdW": 0.52, "RPBE": 2.63}, "in_rev-vdW-DF2": {"copies_by_their_bonds": {"N to 3 W": 3}, "bonds_to_the_slab_Å": {"N–W": "2.07 to 2.19"}, "to_the_nearest_other_copy_Å": "3.28 to 3.75", "mean_bader_charge_e": -0.99, "work_function_eV": 3.75, "largest_move_of_a_slab_atom_Å": 0.09, "structure_Å": "C 4.75 12.05 3.31; C 4.32 10.66 2.82; C 5.39 9.63 3.21; C 2.99 10.28 3.46; N 4.17 10.66 1.33; C 4.09 3.31 3.35; C 4.30 4.75 2.86; C 3.19 5.64 3.41; C 5.66 5.26 3.34; N 4.25 4.77 1.36; C -0.70 9.60 3.36; C -0.76 8.15 2.86; C 0.38 7.33 3.45; C -2.09 7.52 3.28; N -0.64 8.15 1.36"}}, {"copies": 4, "per_nm²": 3.5, "each_further_copy_eV": {"rev-vdW-DF2": 0.95, "r²SCAN+rVV10": 1.01, "optB88-vdW": 0.82, "RPBE": 3.88, "range": "3.06 eV, 184% of their mean size (0.19 eV without RPBE)", "signs": "agree"}, "mean_of_all_copies_eV": {"rev-vdW-DF2": 0.7, "r²SCAN+rVV10": 0.85, "optB88-vdW": 0.59, "RPBE": 2.94}, "in_rev-vdW-DF2": {"copies_by_their_bonds": {"N to 3 W": 4}, "bonds_to_the_slab_Å": {"N–W": "2.09 to 2.21"}, "to_the_nearest_other_copy_Å": "3.13", "mean_bader_charge_e": -1.0, "work_function_eV": 3.28, "largest_move_of_a_slab_atom_Å": 0.08, "structure_Å": "C 1.58 -0.96 3.31; C 2.50 0.15 2.80; C 3.95 -0.21 3.12; C 2.19 1.47 3.50; N 2.36 0.30 1.31; C 5.15 8.89 3.50; C 4.83 10.21 2.80; C 3.38 10.56 3.13; C 5.74 11.33 3.30; N 4.96 10.06 1.31; C -0.25 4.21 3.30; C 0.66 5.33 2.80; C 2.11 4.98 3.13; C 0.34 6.65 3.50; N 0.53 5.48 1.31; C 6.96 3.71 3.50; C 6.65 5.03 2.80; C 5.21 5.39 3.12; C 7.57 6.14 3.31; N 6.80 4.88 1.31"}}, {"copies": 5, "per_nm²": 4.4, "mean_of_all_copies_eV": {"rev-vdW-DF2": 1.73, "r²SCAN+rVV10": 1.93, "optB88-vdW": 1.61, "RPBE": 4.06}, "in_rev-vdW-DF2": {"copies_by_their_bonds": {"N to 3 W": 4, "N to 1 W": 1}, "bonds_to_the_slab_Å": {"N–W": "1.82 to 2.28"}, "to_the_nearest_other_copy_Å": "3.00 to 3.18", "mean_bader_charge_e": -0.95, "work_function_eV": 3.25, "largest_move_of_a_slab_atom_Å": 0.88, "structure_Å": "C -0.03 7.04 4.97; C -0.71 5.92 4.14; C 0.12 4.63 4.36; C -2.06 5.68 4.87; N -0.83 6.18 2.67; C 6.49 3.44 3.06; C 7.50 2.36 2.72; C 7.01 1.01 3.20; C 8.84 2.63 3.37; N 7.68 2.32 1.24; C 8.47 8.67 3.58; C 7.27 8.27 2.74; C 6.74 6.89 3.12; C 6.19 9.32 2.95; N 7.63 8.21 1.29; C 3.01 3.13 3.63; C 2.47 1.94 2.85; C 3.37 0.76 3.19; C 1.03 1.68 3.25; N 2.45 2.18 1.36; C 2.54 6.11 3.05; C 2.78 7.57 2.76; C 1.55 8.50 2.78; C 3.67 8.02 3.93; N 3.31 7.56 1.33"}}], "denser_layers": "The search stopped once further copies bound over 3.5 eV more weakly than a lone one on PET-MAD. Beyond 4 in the cell further copies bind over 3.5 eV more weakly than a lone one in rev-vdW-DF2, so those rows are forced packings. A real layer may saturate well before that, or take up more by rebuilding the face further.", "whether_the_methods_agree_on_further_copies": {"margin_eV": 0.05, "on_each_member's_sign": {"agree": 4, "disagree": 0}, "on_each_pair's_order": {"agree": 4, "disagree": 0, "too_close_to_tell": 2}}, "doubts": ["Some of these results are doubtful; see the notes after them."], "notes_on_the_results": {"doubts": ["With 5 in the cell, atoms of the slab move by up to 0.9 Å, which the listed structures don't show. So those energies include a lifting of atoms or a rebuilding of the face, which wasn't searched for itself. They can lie several eV a cell above the lowest, so no further copy's energy is listed between such a row and the next."]}, "run_times": ["a search for a fragment's layers with the learned potential PET-MAD (134 atoms): 1,213 s on 16 vCPUs (AMD EPYC).", "anneals by molecular dynamics, and relaxations with a learned potential, and not DFT, 5 runs (78 to 134 atoms): 123 to 166 s each on one shared H100.", "relaxations with a learned potential, and not DFT, 5 runs (78 to 134 atoms): 1 to 2 s each on one shared H100.", "rev-vdW-DF2 relaxation of a slab in our DFT code, 21 runs (64 to 134 atoms): 72 to 1,176 s each on 16 vCPUs (AMD EPYC, Intel Xeon).", "rev-vdW-DF2 single point on a slab in our DFT code, with a search for lower electronic states, 7 runs (64 to 134 atoms): 122 to 824 s each on 16 vCPUs (AMD EPYC, Intel Xeon).", "r²SCAN+rVV10 single point on a slab in our DFT code, with a search for lower electronic states, 6 runs (64 to 134 atoms): 151 to 316 s each on 16 vCPUs (AMD EPYC, Intel Xeon).", "optB88-vdW single point on a slab in our DFT code, with a search for lower electronic states, 6 runs (64 to 134 atoms): 45 to 154 s each on 16 vCPUs (AMD EPYC, Intel Xeon).", "RPBE single point on a slab in our DFT code, with a search for lower electronic states, 6 runs (64 to 134 atoms): 29 to 81 s each on 16 vCPUs (AMD EPYC, Intel Xeon)."]}